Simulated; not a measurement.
{"material": "amorphous SiO₂/largely crystalline HfO₂ with an oxide layer of 75% Mo and 25% Gd", "family": "dipole layers between amorphous silica and largely crystalline hafnia", "design": {"dopant": "Mo", "codopant": "Gd", "share": 25}, "added_cations_1e14_per_cm2": {"Gd": 1.81, "Mo": 5.44}, "method": "Learned potentials made this structure. NEP89 quenched the two films, and PET-MAD relaxed them, and then, with every mass set to 25 u, melted the middle of the stack at 5000 K, held it at 3200 K for 4.5 ps, cooled it to 1400 K in 9 ps and then to 100 K, and relaxed it. r²SCAN in VASP at 420 eV (PAW, Γ point, dipole correction) then relaxed it for up to 12 steps, towards 0.12 eV/Å. Atoms tagged 0 stayed where the potentials put them, and those tagged 2 moved as one body. A threshold shift is the vacuum step of a blank, which is the same stack with a layer of HfO₂, less this stack's. The learned potential is poor for open 4f shells, so it melted Y in place of Gd, and only the DFT relaxation tells the two apart. There Gd is trivalent, with its 4f electrons held in the core, so their levels are left out of the gap. Our DFT code has no PAW file of Eu, Gd or Yb with 4f in the core, so VASP calculated these cells. The undoped ones are our DFT code's.", "check_against_measurements": "This method missed its check: for six elements, differences between mean shifts were 0.32 V off, where 0.25 was allowed and predicting no change gives 0.44. That supports a large change's direction, and not its size. The other quantities are unchecked. Measured with Gd alone, in other stacks: about −0.35 V from a cap of unknown dose, though +0.11 V without the gate's silicon overlayer (Caraveo-Frescas et al., Applied Physics Letters, 2012). No measured shift was compared for Mo.", "limits": "There is no silicon channel, gate metal or fixed charge, and the layer was put at the interface by hand. The potentials have no explicit long-range electrostatics. PET-MAD's energies favour large dipoles more than r²SCAN's do, so it probably exaggerates differences between layers. The slab's free faces can set its gap. The melt's height is fixed by an assumed volume for each oxide, which the added thickness mostly repeats.", "note": "This is one small glass. Its step scatters from glass to glass by 0.6 to 1.2 V, depending on the layer, so only the mean of many is a prediction. A state's shares are of its weight inside VASP's PAW spheres, and another division would give other shares.", "zero_of_the_shifts": "The blank only adds HfO₂ to HfO₂, which should shift nothing, yet its vacuum step lies 0.26 ± 0.05 V from that of the stack with no layer, for an unknown cause. So the zero of these shifts is unsure by about that much, and those from the blank were mostly more negative than the measured ones.", "threshold_shift_of_all_cells_V": {"mean": -0.372, "standard_error": 0.076, "cells": 127, "mean_from_the_stack_with_no_layer": -0.111}, "r2SCAN": {"vacuum_step_hafnia_less_silica_eV": -0.1, "slab_gap_eV": 1.996, "highest_filled_state_shares": {"Si": 0.0, "O": 0.91, "Hf": 0.09, "Mo": 0.0, "Gd": 0.0}, "lowest_empty_state_shares": {"Si": 0.0, "O": 0.25, "Hf": 0.02, "Mo": 0.72, "Gd": 0.01}, "threshold_shift_V": -0.297, "largest_force_left_eV_per_angstrom": 0.19, "dopants": {"Gd": {"effective_coordination_number": 6.56, "oxygen_bond_angstrom": 2.355, "share_of_its_oxygens_on_Si": 0.07, "share_of_its_oxygens_on_Hf": 0.5}, "Mo": {"effective_coordination_number": 3.98, "oxygen_bond_angstrom": 1.787, "share_of_its_oxygens_on_Si": 0.08, "share_of_its_oxygens_on_Hf": 0.46}}, "Si_O_Si_bridges": 46, "oxygens_on_one_Si": 4, "O_O_bonds": 0}, "structure_from_the_learned_potentials": {"cell_angstrom": [10.5, 10.5, 31.0], "elements": "Si O O Si Si Si Si O O Si Si O Si O O O O O O Si O O Si O O O O Si O Si O Si O O O O O O Si O O O Si O Si O Si Si O Si O Si Si O O Si O O O O O O O Si O Si O O O O O O O O O O Hf O O O O O O Hf Hf O Hf Hf Hf Hf O Hf O O Hf Hf Hf O O O O O O Hf Hf O O O O O O O Hf O O Hf O O O O O Hf O Hf O O O O O O O Hf O Hf O Hf Hf O O O Hf O Hf Hf O Mo O O O O O O O Gd O O O O O Mo O O Mo Mo Mo O O O Mo Gd O O O", "tags": "11100111110010101000110110011010100010101011100001110010100110110111010111121121121111111211121121112122112111212211122121112212122112112111221111111111111111111111111111111", "positions_angstrom": [[0.03, 0.948, 12.405], [1.995, 6.324, 10.233], [2.995, 8.39, 11.462], [3.596, 3.694, 6.445], [5.059, 10.08, 8.265], [4.947, 5.144, 11.894], [2.165, 4.162, 12.542], [9.714, 10.072, 12.108], [9.697, 2.164, 11.721], [1.63, 7.543, 11.267], [6.963, 6.134, 8.032], [6.933, 4.547, 8.323], [9.572, 9.234, 10.718], [4.485, 0.013, 5.054], [6.812, 8.999, 13.967], [4.47, 0.942, 7.569], [1.415, 0.857, 11.53], [0.477, 1.61, 7.712], [4.698, 9.013, 7.117], [1.615, 8.083, 6.904], [3.952, 0.314, 11.873], [10.228, 5.731, 9.194], [4.222, 6.594, 6.398], [7.994, 3.697, 10.522], [8.262, 4.047, 13.177], [10.227, 4.294, 7.054], [6.672, 10.283, 8.431], [4.196, 9.413, 11.087], [4.666, 4.472, 10.452], [5.058, 1.201, 6.051], [7.042, 2.129, 12.505], [3.952, 9.093, 5.653], [9.754, 10.289, 9.474], [4.401, 7.62, 5.117], [2.312, 8.982, 5.694], [0.42, 6.954, 6.831], [1.214, 4.135, 13.891], [8.428, 6.353, 7.33], [4.385, 3.203, 9.465], [5.656, 6.439, 7.14], [0.389, 8.297, 10.579], [4.059, 3.789, 7.992], [2.899, 1.491, 11.49], [3.297, 2.161, 10.063], [7.202, 3.237, 9.197], [4.502, 2.638, 5.601], [7.608, 0.792, 7.532], [0.862, 3.185, 7.529], [8.03, 2.126, 8.404], [6.708, 7.637, 10.846], [1.054, 7.103, 12.755], [1.026, 5.045, 9.917], [9.959, 5.845, 7.57], [2.048, 3.235, 6.429], [8.207, 8.332, 10.884], [10.395, 0.1, 7.966], [6.717, 7.059, 9.333], [1.39, 3.783, 8.956], [3.802, 5.15, 5.796], [4.128, 9.743, 9.51], [8.226, 6.905, 17.272], [8.996, 0.065, 7.103], [1.035, 4.342, 11.39], [6.812, 3.339, 13.628], [0.916, 9.347, 7.705], [8.349, 2.974, 11.921], [5.816, 2.458, 9.493], [5.684, 8.83, 11.264], [6.688, 1.162, 6.216], [2.909, 2.717, 12.553], [2.917, 7.122, 7.312], [5.99, 6.388, 11.708], [1.581, 0.892, 21.838], [4.236, 2.569, 21.631], [9.486, 4.637, 18.539], [6.932, 0.323, 25.946], [0.562, 3.74, 19.616], [8.763, 7.088, 13.325], [8.862, 6.099, 24.305], [1.725, 3.512, 21.269], [5.033, 8.37, 20.295], [10.126, 4.059, 23.564], [1.519, 2.168, 18.945], [2.767, 1.428, 20.295], [10.41, 6.295, 17.629], [0.993, 4.386, 16.632], [8.217, 4.672, 20.199], [5.695, 6.655, 21.242], [0.373, 2.419, 22.638], [5.46, 5.899, 24.815], [1.316, 8.111, 21.741], [5.79, 2.344, 22.992], [6.897, 8.465, 21.911], [3.773, 9.491, 24.773], [5.884, 10.081, 21.046], [0.021, 6.026, 22.94], [7.799, 7.677, 23.599], [3.622, 3.607, 15.287], [9.679, 2.561, 20.814], [2.825, 7.634, 19.133], [6.845, 4.901, 25.789], [8.974, 1.271, 17.942], [0.565, 7.6, 24.069], [5.692, 9.942, 24.755], [3.036, 8.548, 20.953], [7.552, 6.561, 20.206], [7.606, 2.766, 23.856], [9.317, 7.631, 22.137], [7.415, 9.84, 19.621], [6.437, 6.148, 23.039], [2.184, 2.562, 23.69], [3.908, 5.556, 21.018], [2.937, 0.634, 23.518], [6.258, 7.97, 24.925], [6.336, 4.324, 20.913], [8.688, 8.329, 20.294], [5.738, 2.042, 17.578], [6.578, 0.355, 23.138], [4.818, 4.186, 23.792], [5.524, 6.311, 18.577], [3.706, 6.631, 25.317], [3.142, 4.218, 22.635], [7.564, 2.964, 19.076], [8.557, 1.083, 19.876], [8.741, 9.357, 24.217], [10.085, 0.891, 23.66], [2.299, 10.012, 19.656], [9.097, 2.486, 25.895], [1.445, 7.585, 17.026], [2.033, 5.725, 23.283], [4.653, 1.377, 24.342], [7.564, 2.513, 16.956], [0.514, 9.961, 17.67], [8.375, 1.015, 24.776], [4.009, 7.613, 22.584], [10.453, 9.344, 22.887], [8.499, 4.142, 24.99], [6.771, 1.548, 21.033], [9.55, 10.094, 21.034], [7.719, 0.402, 15.907], [2.656, 7.758, 24.073], [1.651, 9.689, 23.821], [5.574, 2.717, 19.645], [3.418, 5.588, 19.047], [3.172, 9.948, 17.027], [1.996, 9.054, 17.95], [5.742, 6.084, 15.399], [6.663, 2.907, 15.142], [1.439, 5.407, 18.928], [0.199, 1.225, 13.975], [4.649, 0.876, 19.664], [10.186, 8.925, 14.848], [3.604, 5.704, 17.027], [3.924, 1.65, 16.452], [2.906, 6.425, 14.628], [3.901, 3.614, 18.992], [10.171, 6.217, 15.502], [3.945, 10.288, 21.928], [9.918, 5.144, 21.126], [10.226, 7.323, 14.099], [5.554, 4.262, 13.133], [6.132, 8.371, 16.613], [6.39, 9.711, 15.425], [3.993, 5.371, 15.362], [0.704, 3.205, 15.418], [9.993, 7.657, 19.007], [9.497, 2.795, 15.769], [7.034, 4.622, 17.135], [6.576, 6.336, 17.11], [9.982, 0.356, 15.946], [1.595, 1.804, 16.048], [4.95, 0.237, 15.174], [3.378, 5.271, 12.458]]}, "structure_after_r2SCAN": {"cell_angstrom": [10.5, 10.5, 31.0], "elements": "Si O O Si Si Si Si O O Si Si O Si O O O O O O Si O O Si O O O O Si O Si O Si O O O O O O Si O O O Si O Si O Si Si O Si O Si Si O O Si O O O O O O O Si O Si O O O O O O O O O O Hf O O O O O O Hf Hf O Hf Hf Hf Hf O Hf O O Hf Hf Hf O O O O O O Hf Hf O O O O O O O Hf O O Hf O O O O O Hf O Hf O O O O O O O Hf O Hf O Hf Hf O O O Hf O Hf Hf O Mo O O O O O O O Gd O O O O O Mo O O Mo Mo Mo O O O Mo Gd O O O", "tags": "11100111110010101000110110011010100010101011100001110010100110110111010111121121121111111211121121112122112111212211122121112212122112112111221111111111111111111111111111111", "positions_angstrom": [[0.144, 1.038, 12.403], [2.029, 6.368, 10.206], [3.109, 8.421, 11.469], [3.596, 3.694, 6.445], [5.059, 10.08, 8.265], [5.11, 5.258, 11.902], [2.348, 4.278, 12.503], [9.814, 10.158, 12.13], [9.775, 2.24, 11.733], [1.742, 7.584, 11.27], [6.963, 6.134, 8.032], [6.933, 4.547, 8.323], [9.668, 9.297, 10.758], [4.485, 0.013, 5.054], [7.0, 9.61, 14.046], [4.47, 0.942, 7.569], [1.509, 0.944, 11.503], [0.477, 1.61, 7.712], [4.698, 9.013, 7.117], [1.615, 8.083, 6.904], [4.042, 0.381, 11.872], [10.252, 5.74, 9.199], [4.222, 6.594, 6.398], [8.026, 3.694, 10.5], [8.502, 4.384, 13.004], [10.227, 4.294, 7.054], [6.672, 10.283, 8.431], [4.277, 9.474, 11.094], [4.912, 4.471, 10.489], [5.058, 1.201, 6.051], [7.214, 2.41, 12.755], [3.952, 9.093, 5.653], [9.803, 10.318, 9.488], [4.401, 7.62, 5.117], [2.312, 8.982, 5.694], [0.42, 6.954, 6.831], [1.607, 4.428, 13.948], [8.428, 6.353, 7.33], [4.46, 3.254, 9.472], [5.656, 6.439, 7.14], [0.487, 8.364, 10.638], [4.059, 3.789, 7.992], [2.991, 1.571, 11.51], [3.347, 2.266, 10.087], [7.219, 3.237, 9.194], [4.502, 2.638, 5.601], [7.608, 0.792, 7.532], [0.862, 3.185, 7.529], [8.03, 2.126, 8.404], [6.814, 7.726, 10.808], [1.237, 7.164, 12.79], [1.068, 5.067, 9.915], [9.959, 5.845, 7.57], [2.048, 3.235, 6.429], [8.314, 8.38, 10.909], [10.395, 0.1, 7.966], [6.793, 7.114, 9.307], [1.39, 3.783, 8.956], [3.802, 5.15, 5.796], [4.136, 9.772, 9.516], [8.896, 7.326, 17.39], [8.996, 0.065, 7.103], [1.146, 4.393, 11.41], [7.143, 3.75, 13.738], [0.916, 9.347, 7.705], [8.476, 3.12, 11.932], [5.845, 2.432, 9.47], [5.781, 8.912, 11.219], [6.688, 1.162, 6.216], [3.042, 2.808, 12.566], [2.917, 7.122, 7.312], [6.147, 6.485, 11.685], [2.26, 1.2, 21.895], [4.952, 2.946, 21.618], [10.198, 4.92, 18.533], [7.633, 0.656, 25.933], [1.283, 4.006, 19.568], [8.978, 7.333, 13.62], [9.563, 6.433, 24.293], [2.45, 3.79, 21.228], [5.69, 8.776, 20.312], [10.827, 4.392, 23.552], [2.399, 2.51, 18.845], [3.457, 1.761, 20.386], [11.081, 6.61, 17.695], [1.681, 4.646, 16.792], [8.892, 5.117, 20.116], [6.369, 7.015, 21.204], [1.081, 2.756, 22.65], [6.161, 6.233, 24.803], [2.004, 8.436, 21.755], [6.483, 2.685, 23.007], [7.596, 8.831, 21.912], [4.474, 9.824, 24.761], [6.61, 10.394, 21.074], [0.716, 6.368, 22.939], [8.5, 8.011, 23.587], [4.183, 3.822, 15.591], [10.516, 2.779, 20.78], [3.443, 7.98, 19.189], [7.545, 5.234, 25.777], [9.628, 1.687, 17.97], [1.265, 7.934, 24.057], [6.393, 10.275, 24.743], [3.697, 8.929, 20.956], [8.243, 6.99, 20.2], [8.307, 3.099, 23.843], [10.012, 7.96, 22.139], [8.116, 10.211, 19.649], [7.108, 6.52, 23.013], [2.885, 2.896, 23.678], [4.58, 5.899, 21.015], [3.637, 0.968, 23.505], [6.959, 8.303, 24.913], [7.012, 4.782, 20.856], [9.404, 8.702, 20.316], [6.438, 2.507, 17.684], [7.278, 0.688, 23.126], [5.519, 4.52, 23.78], [6.124, 6.773, 18.735], [4.407, 6.964, 25.305], [3.849, 4.577, 22.605], [8.283, 3.299, 19.198], [9.225, 1.461, 19.891], [9.442, 9.69, 24.204], [10.786, 1.224, 23.648], [2.903, 10.371, 19.701], [9.798, 2.82, 25.882], [2.057, 7.862, 17.049], [2.734, 6.059, 23.27], [5.354, 1.71, 24.329], [8.2, 3.005, 17.044], [0.988, 10.228, 17.77], [9.075, 1.348, 24.764], [4.693, 7.998, 22.568], [11.15, 9.689, 22.904], [9.199, 4.475, 24.978], [7.386, 1.902, 21.04], [10.233, 10.428, 21.068], [8.214, 0.885, 15.98], [3.357, 8.092, 24.061], [2.352, 10.023, 23.809], [6.265, 3.143, 19.685], [4.097, 5.987, 19.025], [3.631, 10.256, 17.099], [2.496, 9.353, 18.032], [6.547, 6.358, 15.56], [7.205, 3.582, 15.304], [2.116, 5.723, 18.987], [0.422, 1.336, 13.941], [5.212, 1.329, 19.53], [10.633, 9.1, 14.946], [4.321, 6.119, 17.002], [4.302, 2.09, 17.142], [3.827, 6.47, 14.456], [4.624, 4.033, 18.903], [10.677, 6.367, 15.607], [4.638, 10.714, 21.865], [10.555, 5.427, 21.124], [10.538, 7.496, 14.218], [5.754, 4.585, 13.308], [6.756, 8.766, 16.713], [6.818, 10.225, 15.603], [4.806, 5.5, 15.418], [1.253, 3.552, 15.53], [10.737, 7.952, 19.1], [10.033, 3.214, 15.792], [7.702, 5.056, 17.484], [7.221, 6.79, 17.255], [10.473, 0.63, 15.981], [2.029, 2.038, 15.998], [5.414, 0.784, 15.626], [3.52, 5.384, 12.297]]}, "run_times": ["melt and quench of 2 cells with the learned potential PET-MAD, 64 runs (173 atoms): 2,677 to 6,083 s each on 4 vCPUs (AMD EPYC, Intel Xeon).", "r²SCAN relaxation in VASP, 128 runs (173 atoms): 1,698 to 10,120 s each on 16 vCPUs (AMD EPYC, Intel Xeon).", "HSE06 single point in VASP, 4 runs (173 atoms): 1,449 to 2,208 s each on 16 vCPUs (AMD EPYC, Intel Xeon)."]}